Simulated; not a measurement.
{"material": "monolayer phosphorene on WSi₂(110)", "family": "contacts to monolayer semiconductors", "design": {"channel": "phosphorene", "contact": "WSi2", "face": null}, "system": "monolayer phosphorene on WSi₂(110)", "channel": "phosphorene", "contact": "WSi₂", "contact_structure": "C11b", "contact_face": "(110)", "method": "One unstrained sheet on a slab of the contact, relaxed in r²SCAN+rVV10 by our DFT code, with 0.1 eV of Gaussian smearing, from a structure that the learned potential PET-MAD had chosen and relaxed. The free sheet's HSE06 band edges, with spin–orbit shifts from r²SCAN in VASP, are placed by the electrostatic potential at the sheet's innermost atoms. The values are the cells' weighted mean.", "check_against_measurements": {"summary": "Against published spectra of 18 monolayers on clean conductors (such as those of Bruix et al.), hole barriers were 0.20 eV off (root mean square, and 0.64 at worst), and the change from one channel to another 0.13 eV off, while three monolayer transistors' electron barriers (Xing et al. and Liu et al.) were 0.16 to 0.63 eV under the calculated ones. The change from one contact to another is much less sure: in those spectra it was 0.23 eV off, no better than predicting no change (0.20), and in devices, mostly of thicker flakes that were calculated as one sheet, it was 0.34 eV off against 0.42, a gain that rests on one laboratory's series, with only 5 of 14 large calculated changes measured at half their size or more. One more measured contact gave no result, as its relaxation didn't settle. A later comparison, with one spectrum each of MoSSe, WSSe, PtTe₂, phosphorene, arsenene and PbI₂ (such as that of Sakano et al.), was worse: their hole barriers were 0.38 eV off (0.73 for phosphorene), and a change of channel 0.41 eV, against 0.73 for predicting none. Beyond those, only the dichalcogenides of Mo and W, PtSe₂, InSe and GaSe were compared. The other properties, the metallic compounds and most of the other contacts weren't.", "properties": {"electron barrier": {"bar": "missed, with an error of 0.23 eV in a change of contact in spectra, against 0.20 for predicting no change, though it met the bar in devices and, over all the spectra, for a change of channel", "least_change_taken_as_resolved": "0.45 eV"}, "hole barrier": {"bar": "missed, with an error of 0.23 eV in a change of contact in spectra, against 0.20 for predicting no change, though it met the bar in devices and, over all the spectra, for a change of channel", "least_change_taken_as_resolved": "0.45 eV"}}, "failed": {"a barrier's change between two contacts, against spectra": "an error in a change of 0.23 eV, against a bar of 0.40 and 0.20 for predicting no change, though it beat that against devices"}}, "limits": "This is an ideal, clean and static contact to an undoped sheet, unlike a metal that is evaporated straight onto one. The free sheet's edges are moved rigidly, which leaves out the contact's screening of the gap and the mixing of their states. Barriers read from transistors can be far lower. Only pure Fe, Co and Ni have spin, and no charge density wave is looked for, though a contact's free top layer can relax into one. The sheet can shift one thin slab's work function by up to about 0.3 eV.", "caution": "Some of these results are doubtful; see the notes after them.", "definitions": "The electron barrier is the sheet's conduction edge less the Fermi level, and the hole barrier the Fermi level less its valence edge. The spacing is between the two facing planes of atoms. The work of separation parts the two without letting either relax.", "free_sheet": {"structure": "black phosphorus", "lattice_A": [3.287, 4.587], "ionisation_energy_eV": 5.432, "electron_affinity_eV": 3.915}, "values": {"electron_barrier_eV": 0.497, "hole_barrier_eV": 1.02, "work_function_of_slab_underside_eV": 4.273, "vacuum_level_change_on_adding_sheet_eV": 0.275, "rigid_work_of_separation_J_per_m2": 1.864, "spacing_between_outer_planes_A": 2.468}, "cells": [{"contact_thickness": "4 planes", "contact_strains": [0.0117, -0.0163], "area_A2": 105.52, "weight": 0.5, "values": {"electron_barrier_eV": 0.513, "hole_barrier_eV": 1.004, "work_function_of_slab_underside_eV": 4.291, "vacuum_level_change_on_adding_sheet_eV": 0.278, "rigid_work_of_separation_J_per_m2": 1.835, "spacing_between_outer_planes_A": 2.466}, "largest_force_eV_per_A": 0.01, "structure_from_learned_potential": {"cell_A": [[0.0, 4.587, 0.0], [-23.006, 0.0, 0.0], [0.0, 0.0, 25.681]], "symbols": ["P", "P", "P", "P", "P", "P", "P", "P", "P", "P", "P", "P", "P", "P", "P", "P", "P", "P", "P", "P", "P", "P", "P", "P", "P", "P", "P", "P", "W", "W", "W", "W", "W", "W", "Si", "Si", "Si", "Si", "Si", "Si", "Si", "Si", "Si", "Si", "Si", "Si", "W", "W", "W", "W", "W", "W", "Si", "Si", "Si", "Si", "Si", "Si", "Si", "Si", "Si", "Si", "Si", "Si", "W", "W", "W", "W", "W", "W", "Si", "Si", "Si", "Si", "Si", "Si", "Si", "Si", "Si", "Si", "Si", "Si", "W", "W", "W", "W", "W", "W", "Si", "Si", "Si", "Si", "Si", "Si", "Si", "Si", "Si", "Si", "Si", "Si"], "positions_A": [[-36.727, 2.664, 18.676], [-35.024, 4.082, 18.549], [-35.222, 4.919, 16.484], [-36.73, 6.495, 16.581], [-33.382, 2.69, 18.116], [-31.795, 4.198, 18.109], [-31.574, 5.123, 16.028], [-33.608, 6.354, 16.03], [-30.159, 2.802, 18.558], [-28.452, 4.217, 18.681], [-28.452, 4.973, 16.591], [-29.956, 6.554, 16.493], [-26.835, 2.734, 18.468], [-25.222, 4.219, 18.676], [-25.229, 4.972, 16.585], [-26.84, 6.451, 16.321], [-23.519, 2.802, 18.549], [-21.882, 4.196, 18.109], [-22.104, 5.12, 16.026], [-23.722, 6.553, 16.482], [-20.297, 2.687, 18.115], [-18.656, 4.08, 18.551], [-18.459, 4.914, 16.488], [-20.074, 6.348, 16.028], [-16.951, 2.662, 18.678], [-15.336, 4.147, 18.462], [-15.339, 5.023, 16.322], [-16.953, 6.495, 16.583], [0.068, 0.03, 13.793], [-3.834, 2.291, 13.857], [-7.735, 0.03, 13.795], [-11.435, 2.263, 13.794], [-15.337, 0.003, 13.857], [-19.238, 2.262, 13.795], [-20.413, -0.046, 13.749], [-1.261, 2.338, 13.931], [-5.114, -0.016, 13.913], [-8.909, 2.34, 13.752], [-12.764, -0.042, 13.928], [-16.616, 2.31, 13.913], [-17.911, 4.545, 13.925], [-21.763, 2.339, 13.75], [-2.554, 4.572, 13.911], [-6.407, 2.333, 13.926], [-10.26, -0.046, 13.748], [-14.055, 2.308, 13.914], [-23.006, 2.293, 11.568], [-3.834, 0.0, 11.568], [-7.669, 2.293, 11.568], [-11.503, 0.0, 11.568], [-15.338, 2.293, 11.568], [-19.172, 0.0, 11.568], [-20.439, 2.293, 11.586], [-1.267, 0.0, 11.586], [-5.102, 2.293, 11.586], [-8.936, 0.0, 11.586], [-12.77, 2.293, 11.586], [-16.605, 0.0, 11.586], [-17.905, 2.293, 11.586], [-21.739, 0.0, 11.586], [-2.567, 2.293, 11.586], [-6.402, 0.0, 11.586], [-10.236, 2.293, 11.586], [-14.07, 0.0, 11.586], [0.0, 0.0, 9.353], [-3.834, 2.293, 9.353], [-7.669, 0.0, 9.353], [-11.503, 2.293, 9.353], [-15.338, 0.0, 9.353], [-19.172, 2.293, 9.353], [-20.439, 4.586, 9.294], [-1.267, 2.293, 9.294], [-5.102, 0.0, 9.294], [-8.936, 2.293, 9.294], [-12.77, 0.0, 9.294], [-16.605, 2.293, 9.294], [-17.905, 0.0, 9.294], [-21.739, 2.293, 9.294], [-2.567, 0.0, 9.294], [-6.402, 2.293, 9.294], [-10.236, 0.0, 9.294], [-14.07, 2.293, 9.294], [-23.006, 2.293, 7.146], [-3.834, 0.0, 7.146], [-7.669, 2.293, 7.146], [-11.503, 0.0, 7.146], [-15.338, 2.293, 7.146], [-19.172, 0.0, 7.146], [-20.439, 2.293, 7.0], [-1.267, 0.0, 7.0], [-5.102, 2.293, 7.0], [-8.936, 0.0, 7.0], [-12.77, 2.293, 7.0], [-16.605, 0.0, 7.0], [-17.905, 2.293, 7.0], [-21.739, 0.0, 7.0], [-2.567, 2.293, 7.0], [-6.402, 0.0, 7.0], [-10.236, 2.293, 7.0], [-14.07, 0.0, 7.0]]}, "structure_after_dft": {"cell_A": [[0.0, 4.587, 0.0], [-23.006, 0.0, 0.0], [0.0, 0.0, 25.681]], "symbols": ["P", "P", "P", "P", "P", "P", "P", "P", "P", "P", "P", "P", "P", "P", "P", "P", "P", "P", "P", "P", "P", "P", "P", "P", "P", "P", "P", "P", "W", "W", "W", "W", "W", "W", "Si", "Si", "Si", "Si", "Si", "Si", "Si", "Si", "Si", "Si", "Si", "Si", "W", "W", "W", "W", "W", "W", "Si", "Si", "Si", "Si", "Si", "Si", "Si", "Si", "Si", "Si", "Si", "Si", "W", "W", "W", "W", "W", "W", "Si", "Si", "Si", "Si", "Si", "Si", "Si", "Si", "Si", "Si", "Si", "Si", "W", "W", "W", "W", "W", "W", "Si", "Si", "Si", "Si", "Si", "Si", "Si", "Si", "Si", "Si", "Si", "Si"], "positions_A": [[-36.726, 2.665, 18.704], [-35.048, 4.093, 18.506], [-35.266, 4.958, 16.432], [-36.784, 6.521, 16.585], [-33.394, 2.685, 18.1], [-31.792, 4.194, 18.1], [-31.571, 5.121, 16.0], [-33.615, 6.345, 16.0], [-30.138, 2.786, 18.507], [-28.459, 4.215, 18.705], [-28.402, 4.945, 16.585], [-29.92, 6.508, 16.432], [-26.841, 2.726, 18.56], [-25.223, 4.215, 18.705], [-25.28, 4.945, 16.585], [-26.841, 6.481, 16.358], [-23.544, 2.786, 18.507], [-21.891, 4.194, 18.1], [-22.112, 5.121, 16.0], [-23.762, 6.508, 16.432], [-20.288, 2.685, 18.1], [-18.635, 4.093, 18.507], [-18.416, 4.958, 16.432], [-20.068, 6.345, 16.0], [-16.956, 2.665, 18.705], [-15.338, 4.154, 18.559], [-15.338, 4.985, 16.358], [-16.899, 6.521, 16.585], [0.065, 0.014, 13.783], [-3.834, 2.26, 13.832], [-7.734, 0.014, 13.783], [-11.438, 2.279, 13.783], [-15.338, 0.033, 13.832], [-19.237, 2.279, 13.783], [-20.404, -0.039, 13.774], [-1.258, 2.325, 14.011], [-5.114, -0.036, 13.956], [-8.901, 2.332, 13.774], [-12.761, -0.032, 14.012], [-16.618, 2.329, 13.956], [-17.915, 4.554, 14.011], [-21.775, 2.332, 13.774], [-2.555, 4.55, 13.956], [-6.412, 2.325, 14.012], [-10.271, -0.039, 13.774], [-14.058, 2.329, 13.956], [-23.006, 2.293, 11.57], [-3.834, 0.0, 11.57], [-7.669, 2.293, 11.57], [-11.503, 0.0, 11.57], [-15.338, 2.293, 11.57], [-19.172, 0.0, 11.57], [-20.439, 2.293, 11.596], [-1.267, 0.0, 11.596], [-5.102, 2.293, 11.596], [-8.936, 0.0, 11.596], [-12.77, 2.293, 11.596], [-16.605, 0.0, 11.596], [-17.905, 2.293, 11.596], [-21.739, 0.0, 11.596], [-2.567, 2.293, 11.596], [-6.402, 0.0, 11.596], [-10.236, 2.293, 11.596], [-14.07, 0.0, 11.596], [0.0, 0.0, 9.326], [-3.834, 2.293, 9.326], [-7.669, 0.0, 9.326], [-11.503, 2.293, 9.326], [-15.338, 0.0, 9.326], [-19.172, 2.293, 9.326], [-20.439, 4.586, 9.308], [-1.267, 2.293, 9.308], [-5.102, 0.0, 9.308], [-8.936, 2.293, 9.308], [-12.77, 0.0, 9.308], [-16.605, 2.293, 9.308], [-17.905, 0.0, 9.308], [-21.739, 2.293, 9.308], [-2.567, 0.0, 9.308], [-6.402, 2.293, 9.308], [-10.236, 0.0, 9.308], [-14.07, 2.293, 9.308], [-23.006, 2.293, 7.152], [-3.834, 0.0, 7.152], [-7.669, 2.293, 7.152], [-11.503, 0.0, 7.152], [-15.338, 2.293, 7.152], [-19.172, 0.0, 7.152], [-20.439, 2.293, 7.014], [-1.267, 0.0, 7.014], [-5.102, 2.293, 7.014], [-8.936, 0.0, 7.014], [-12.77, 2.293, 7.014], [-16.605, 0.0, 7.014], [-17.905, 2.293, 7.014], [-21.739, 0.0, 7.014], [-2.567, 2.293, 7.014], [-6.402, 0.0, 7.014], [-10.236, 2.293, 7.014], [-14.07, 0.0, 7.014]]}}, {"contact_thickness": "5 planes", "contact_strains": [0.0117, -0.0163], "area_A2": 105.52, "weight": 0.5, "values": {"electron_barrier_eV": 0.481, "hole_barrier_eV": 1.036, "work_function_of_slab_underside_eV": 4.254, "vacuum_level_change_on_adding_sheet_eV": 0.272, "rigid_work_of_separation_J_per_m2": 1.893, "spacing_between_outer_planes_A": 2.471}, "largest_force_eV_per_A": 0.033, "structure_from_learned_potential": {"cell_A": [[0.0, 4.587, 0.0], [-23.006, 0.0, 0.0], [0.0, 0.0, 27.952]], "symbols": ["P", "P", "P", "P", "P", "P", "P", "P", "P", "P", "P", "P", "P", "P", "P", "P", "P", "P", "P", "P", "P", "P", "P", "P", "P", "P", "P", "P", "W", "W", "W", "W", "W", "W", "Si", "Si", "Si", "Si", "Si", "Si", "Si", "Si", "Si", "Si", "Si", "Si", "W", "W", "W", "W", "W", "W", "Si", "Si", "Si", "Si", "Si", "Si", "Si", "Si", "Si", "Si", "Si", "Si", "W", "W", "W", "W", "W", "W", "Si", "Si", "Si", "Si", "Si", "Si", "Si", "Si", "Si", "Si", "Si", "Si", "W", "W", "W", "W", "W", "W", "Si", "Si", "Si", "Si", "Si", "Si", "Si", "Si", "Si", "Si", "Si", "Si", "W", "W", "W", "W", "W", "W", "Si", "Si", "Si", "Si", "Si", "Si", "Si", "Si", "Si", "Si", "Si", "Si"], "positions_A": [[-34.506, 2.734, 20.743], [-32.893, 4.219, 20.951], [-32.902, 4.972, 18.859], [-34.508, 6.454, 18.592], [-31.189, 2.803, 20.821], [-29.551, 4.196, 20.378], [-29.774, 5.12, 18.294], [-31.394, 6.55, 18.756], [-27.965, 2.687, 20.382], [-26.324, 4.078, 20.821], [-26.125, 4.916, 18.76], [-27.741, 6.348, 18.295], [-24.62, 2.66, 20.952], [-23.006, 4.147, 20.738], [-23.007, 5.02, 18.594], [-24.619, 6.495, 18.856], [-21.39, 2.664, 20.951], [-19.686, 4.082, 20.82], [-19.887, 4.921, 18.758], [-21.396, 6.495, 18.857], [-18.045, 2.69, 20.383], [-16.456, 4.196, 20.376], [-16.235, 5.122, 18.295], [-18.272, 6.355, 18.298], [-14.821, 2.801, 20.826], [-13.115, 4.218, 20.951], [-13.111, 4.973, 18.861], [-14.616, 6.551, 18.763], [0.001, 0.002, 16.125], [-3.9, 2.262, 16.061], [-7.601, 0.03, 16.059], [-11.502, 2.292, 16.125], [-15.404, 0.03, 16.061], [-19.104, 2.264, 16.06], [-20.43, -0.042, 16.216], [-1.277, 2.31, 16.2], [-5.073, -0.047, 16.027], [-8.927, 2.339, 16.219], [-12.782, -0.015, 16.2], [-16.576, 2.341, 16.03], [-17.932, 4.54, 16.026], [-21.725, 2.308, 16.2], [-2.576, 4.544, 16.212], [-6.428, 2.34, 16.028], [-10.223, -0.014, 16.198], [-14.078, 2.334, 16.213], [-23.006, 2.293, 13.835], [-3.834, 0.0, 13.835], [-7.669, 2.293, 13.835], [-11.503, 0.0, 13.835], [-15.338, 2.293, 13.835], [-19.172, 0.0, 13.835], [-20.439, 2.293, 13.863], [-1.267, 0.0, 13.863], [-5.102, 2.293, 13.863], [-8.936, 0.0, 13.863], [-12.77, 2.293, 13.863], [-16.605, 0.0, 13.863], [-17.905, 2.293, 13.863], [-21.739, 0.0, 13.863], [-2.567, 2.293, 13.863], [-6.402, 0.0, 13.863], [-10.236, 2.293, 13.863], [-14.07, 0.0, 13.863], [0.0, 0.0, 11.597], [-3.834, 2.293, 11.597], [-7.669, 0.0, 11.597], [-11.503, 2.293, 11.597], [-15.338, 0.0, 11.597], [-19.172, 2.293, 11.597], [-20.439, 4.586, 11.583], [-1.267, 2.293, 11.583], [-5.102, 0.0, 11.583], [-8.936, 2.293, 11.583], [-12.77, 0.0, 11.583], [-16.605, 2.293, 11.583], [-17.905, 0.0, 11.583], [-21.739, 2.293, 11.583], [-2.567, 0.0, 11.583], [-6.402, 2.293, 11.583], [-10.236, 0.0, 11.583], [-14.07, 2.293, 11.583], [-23.006, 2.293, 9.363], [-3.834, 0.0, 9.363], [-7.669, 2.293, 9.363], [-11.503, 0.0, 9.363], [-15.338, 2.293, 9.363], [-19.172, 0.0, 9.363], [-20.439, 2.293, 9.299], [-1.267, 0.0, 9.299], [-5.102, 2.293, 9.299], [-8.936, 0.0, 9.299], [-12.77, 2.293, 9.299], [-16.605, 0.0, 9.299], [-17.905, 2.293, 9.299], [-21.739, 0.0, 9.299], [-2.567, 2.293, 9.299], [-6.402, 0.0, 9.299], [-10.236, 2.293, 9.299], [-14.07, 0.0, 9.299], [0.0, 0.0, 7.155], [-3.834, 2.293, 7.155], [-7.669, 0.0, 7.155], [-11.503, 2.293, 7.155], [-15.338, 0.0, 7.155], [-19.172, 2.293, 7.155], [-20.439, 0.0, 7.0], [-1.267, 2.293, 7.0], [-5.102, 0.0, 7.0], [-8.936, 2.293, 7.0], [-12.77, 0.0, 7.0], [-16.605, 2.293, 7.0], [-17.905, 0.0, 7.0], [-21.739, 2.293, 7.0], [-2.567, 0.0, 7.0], [-6.402, 2.293, 7.0], [-10.236, 0.0, 7.0], [-14.07, 2.293, 7.0]]}, "structure_after_dft": {"cell_A": [[0.0, 4.587, 0.0], [-23.006, 0.0, 0.0], [0.0, 0.0, 27.952]], "symbols": ["P", "P", "P", "P", "P", "P", "P", "P", "P", "P", "P", "P", "P", "P", "P", "P", "P", "P", "P", "P", "P", "P", "P", "P", "P", "P", "P", "P", "W", "W", "W", "W", "W", "W", "Si", "Si", "Si", "Si", "Si", "Si", "Si", "Si", "Si", "Si", "Si", "Si", "W", "W", "W", "W", "W", "W", "Si", "Si", "Si", "Si", "Si", "Si", "Si", "Si", "Si", "Si", "Si", "Si", "W", "W", "W", "W", "W", "W", "Si", "Si", "Si", "Si", "Si", "Si", "Si", "Si", "Si", "Si", "Si", "Si", "W", "W", "W", "W", "W", "W", "Si", "Si", "Si", "Si", "Si", "Si", "Si", "Si", "Si", "Si", "Si", "Si", "W", "W", "W", "W", "W", "W", "Si", "Si", "Si", "Si", "Si", "Si", "Si", "Si", "Si", "Si", "Si", "Si"], "positions_A": [[-34.51, 2.732, 20.825], [-32.891, 4.22, 20.98], [-32.952, 4.956, 18.863], [-34.51, 6.49, 18.628], [-31.214, 2.79, 20.785], [-29.56, 4.195, 20.369], [-29.784, 5.118, 18.273], [-31.427, 6.505, 18.712], [-27.958, 2.684, 20.369], [-26.304, 4.09, 20.785], [-26.092, 4.96, 18.712], [-27.734, 6.349, 18.273], [-24.627, 2.659, 20.979], [-23.007, 4.147, 20.824], [-23.007, 4.975, 18.628], [-24.566, 6.509, 18.862], [-21.387, 2.66, 20.979], [-19.711, 4.09, 20.786], [-19.923, 4.961, 18.713], [-21.449, 6.509, 18.862], [-18.056, 2.685, 20.369], [-16.455, 4.195, 20.37], [-16.231, 5.117, 18.274], [-18.28, 6.349, 18.274], [-14.8, 2.79, 20.785], [-13.123, 4.22, 20.98], [-13.062, 4.956, 18.863], [-14.588, 6.506, 18.713], [-0.0, 0.034, 16.112], [-3.901, 2.278, 16.06], [-7.603, 0.015, 16.06], [-11.503, 2.259, 16.112], [-15.404, 0.016, 16.06], [-19.106, 2.278, 16.06], [-20.431, -0.033, 16.277], [-1.283, 2.329, 16.225], [-5.067, -0.04, 16.044], [-8.927, 2.326, 16.278], [-12.786, -0.036, 16.224], [-16.57, 2.333, 16.044], [-17.94, 4.547, 16.044], [-21.724, 2.329, 16.225], [-2.576, 4.554, 16.278], [-6.437, 2.333, 16.044], [-10.221, -0.036, 16.225], [-14.08, 2.326, 16.278], [-23.006, 2.293, 13.837], [-3.834, 0.0, 13.837], [-7.669, 2.293, 13.837], [-11.503, 0.0, 13.837], [-15.338, 2.293, 13.837], [-19.172, 0.0, 13.837], [-20.439, 2.293, 13.868], [-1.267, 0.0, 13.868], [-5.102, 2.293, 13.868], [-8.936, 0.0, 13.868], [-12.77, 2.293, 13.868], [-16.605, 0.0, 13.868], [-17.905, 2.293, 13.868], [-21.739, 0.0, 13.868], [-2.567, 2.293, 13.868], [-6.402, 0.0, 13.868], [-10.236, 2.293, 13.868], [-14.07, 0.0, 13.868], [0.0, 0.0, 11.583], [-3.834, 2.293, 11.583], [-7.669, 0.0, 11.583], [-11.503, 2.293, 11.583], [-15.338, 0.0, 11.583], [-19.172, 2.293, 11.583], [-20.439, 4.586, 11.589], [-1.267, 2.293, 11.589], [-5.102, 0.0, 11.589], [-8.936, 2.293, 11.589], [-12.77, 0.0, 11.589], [-16.605, 2.293, 11.589], [-17.905, 0.0, 11.589], [-21.739, 2.293, 11.589], [-2.567, 0.0, 11.589], [-6.402, 2.293, 11.589], [-10.236, 0.0, 11.589], [-14.07, 2.293, 11.589], [-23.006, 2.293, 9.334], [-3.834, 0.0, 9.334], [-7.669, 2.293, 9.334], [-11.503, 0.0, 9.334], [-15.338, 2.293, 9.334], [-19.172, 0.0, 9.334], [-20.439, 2.293, 9.304], [-1.267, 0.0, 9.304], [-5.102, 2.293, 9.304], [-8.936, 0.0, 9.304], [-12.77, 2.293, 9.304], [-16.605, 0.0, 9.304], [-17.905, 2.293, 9.304], [-21.739, 0.0, 9.304], [-2.567, 2.293, 9.304], [-6.402, 0.0, 9.304], [-10.236, 2.293, 9.304], [-14.07, 0.0, 9.304], [0.0, 0.0, 7.15], [-3.834, 2.293, 7.15], [-7.669, 0.0, 7.15], [-11.503, 2.293, 7.15], [-15.338, 0.0, 7.15], [-19.172, 2.293, 7.15], [-20.439, 0.0, 7.019], [-1.267, 2.293, 7.019], [-5.102, 0.0, 7.019], [-8.936, 2.293, 7.019], [-12.77, 0.0, 7.019], [-16.605, 2.293, 7.019], [-17.905, 0.0, 7.019], [-21.739, 2.293, 7.019], [-2.567, 0.0, 7.019], [-6.402, 2.293, 7.019], [-10.236, 0.0, 7.019], [-14.07, 2.293, 7.019]]}}], "notes_on_the_results": {"notes": ["in the first cell, the atoms of the sheet's lowest plane lie from 2.12 to 2.71 Å over the contact's top plane, and the barriers are means over places that differ by up to 0.13 eV", "in the second cell, the atoms of the sheet's lowest plane lie from 2.13 to 2.72 Å over the contact's top plane, and the barriers are means over places that differ by up to 0.13 eV", "the sheet is chemically bound, by over 1 J/m², so mixed states may lie in its gap, and the barriers only say where the free sheet's edges would lie"]}, "run_times": ["starting structure from the learned potential PET-MAD, 2 runs (100 to 118 atoms): 59 to 79 s each on 16 vCPUs (AMD EPYC).", "r²SCAN+rVV10 relaxation in our DFT code, 2 runs (100 to 118 atoms): 184 to 200 s each on 60 vCPUs (AMD EPYC).", "r²SCAN+rVV10 single point in our DFT code, 2 runs (100 to 118 atoms): 118 to 215 s each on 60 vCPUs (Intel Xeon).", "r²SCAN+rVV10 single points on the whole and its two parts in our DFT code, 2 runs (100 to 118 atoms): 104 to 136 s each on 60 vCPUs (AMD EPYC)."]}